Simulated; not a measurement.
{"formula": "Ti2NbFe5B2", "space_group": "P4/mbm", "property": "orbital make-up of the electronic states", "method": {"name": "r²SCAN, with Löwdin's projections of the states", "program": "our DFT code", "known_error": "In our tests on 61 crystals, our DFT code and VASP agreed within 0.05 eV on a centre and 1 point on a share nine times in ten, but another choice of orbitals often changes a share by 10 to 60% of itself, and typically moves a centre by 0.1 eV, or by 0.3 for an early metal's d and 0.7 for a metal's p."}, "notes": ["Our DFT code projects the states on free atoms' orbitals, made orthogonal by Löwdin's method, and our own script averages over energy, so counts and shares are approximate.", "A shell's centre is the mean energy of the middle 80% of its filled states, over all its element's atoms, and its marks are the means around their 10% and 90% points. Its count includes its share of the bonds, so a formally empty shell has one too.", "Energies are from the Fermi level, and states are counted down to −12 eV, or −17 for Ti 3d, Nb 4d and B 2p. A shell may have gaps between its marks, so its centre is a mean and needn't be a level. Weight in a distant band can pull a mark far out, and the centre too.", "Densities of states are of both spins, and are converged to about 5%, except beside narrow peaks and in dips. Those at the Fermi level are averaged over about 0.1 eV, so beside a steep edge they take in its tail.", "The rest of the states lies in shells that aren't named, such as most elements' outer s, or in no orbital, as between the atoms. Most metals' empty p shells aren't projected on, so their neighbours' counts and shares take in part of that weight.", "The remaining notes are on the crystal's structure and ground state.", "r²SCAN puts the magnetic metals Cr, Fe and Co too low in energy beside many of their compounds, so one that has been made can seem unstable, most of all where that element is among its competing phases."], "structure": {"cell": {"a": 8.67, "c": 2.903}, "sites": [["Ti", "4g", 0.174, 0.674, 0], ["Nb", "2a", 0, 0, 0], ["Fe", "2c", 0, 0.5, 0.5], ["Fe", "8j", 0.0705, 0.2212, 0.5], ["B", "4g", 0.3797, 0.8797, 0]], "relaxed_in": "r²SCAN", "starting_structure": "a calculated one from the Alexandria database"}, "values": {"filled_shells": {"Ti 3d": {"electrons_per_atom": 2.8, "centre_eV": -1.94, "lower_mark_eV": -4.5, "upper_mark_eV": -0.5}, "Nb 4d": {"electrons_per_atom": 4.3, "centre_eV": -2.82, "lower_mark_eV": -4.5, "upper_mark_eV": -1.3}, "Fe 3d": {"electrons_per_atom": 6.9, "centre_eV": -1.78, "lower_mark_eV": -4.0, "upper_mark_eV": -0.4}, "B 2p": {"electrons_per_atom": 2.7, "centre_eV": -3.99, "lower_mark_eV": -6.0, "upper_mark_eV": -1.5}}, "states_at_the_fermi_level_per_eV_per_atom": 0.42, "mean_states_per_eV_per_atom_in_ranges_from_the_fermi_level": {"−1.5 to 0 eV": 1.41, "−0.3 to 0 eV": 0.88, "0 to 0.3 eV": 0.25, "0 to 1.5 eV": 0.63}, "shares_at_the_fermi_level_percent": {"Fe 3d": 74, "Ti 3d": 9, "B 2p": 4, "Nb 4d": 3, "the rest": 11}, "states_at_the_fermi_level_per_eV_per_atom_of_its_element": {"Ti 3d": 0.18, "Nb 4d": 0.12, "Fe 3d": 0.62, "B 2p": 0.078}}, "ground_state": {"method": "r²SCAN", "program": "our DFT code", "energy_above_hull_meV_per_atom": 202, "magnetic_order": "none"}, "notes_on_the_results": {"notes": ["Within 1.5 eV of the Fermi level the density of states, per eV and atom and averaged over about 0.1 eV, is highest (1.85) at +1.40 eV. Within 1.5 eV of the Fermi level it is lowest (0.088) at +0.45 eV."]}, "run_times": {"this_property": ["Our DFT code, r²SCAN single point with density of states (20 atoms, 192 k-points, 1,472-point k-mesh for the density of states): 96 s on 16 vCPUs (Intel Xeon)."]}}